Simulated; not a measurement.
{"formula": "CrFe14Al", "space_group": "P4/mmm", "property": "relaxed structure and formation energy", "method": {"name": "r²SCAN", "program": "dft", "known_error": "On magnetic metals in our tests, it missed measured formation enthalpies by 0.08 eV per atom and volumes by 2% on average. Its competing phases and elements may have used any of our builds. Put on one zero, their energies agreed within 0.13 meV per atom in nine of ten, but about one magnetic run in fifty ended in another state."}, "notes": ["A learned potential took the relaxation's first steps, and DFT finished it. No distortion of lower symmetry was looked for, except any that an order of spins or orbitals brings, so the crystal may be unstable against one.", "The hull is built from a list of measured and predicted phases of these elements, in the same method. Most of those were relaxed by a learned potential and then loosely by DFT, which in a few left the potential's cell as it was.", "In our tests the cohesive energies of 22 transition metals missed by 0.4 eV per atom on average, and a compound carries its elements' errors in proportion.", "The states at the Fermi level are averaged over about 0.1 eV.", "A label such as Fe1 counts that element's sites, in the structure's order.", "The formation energy is relative to antiferromagnetic bcc Cr, ferromagnetic bcc Fe and fcc Al.", "Our list of phases has no other structure of this formula, so none was compared.", "r²SCAN puts the magnetic metals Cr, Fe and Co too low in energy beside many of their compounds, so one that has been made can seem unstable, most of all where that element is among its competing phases. In our tests, the formation energies of CoSb, Co₂P, Zr₂Co, HfCo₂, FeGe, FeSi and Cr₃Si lay about 0.1 to 0.2 eV per atom above measured ones, but those of Pt's alloys with Cr or Fe (CrPt₃, FePt, FePt₃ and Fe₃Pt) lay about as far below.", "r²SCAN can give a metal moments that are too large, or that the real one lacks, and can choose the wrong order."], "structure": {"cell": {"a": 5.745, "c": 5.755}, "sites": [["Cr", "1a", 0, 0, 0], ["Fe", "1b", 0, 0, 0.5], ["Fe", "1d", 0.5, 0.5, 0.5], ["Fe", "2e", 0, 0.5, 0.5], ["Fe", "2f", 0, 0.5, 0], ["Fe", "8r", 0.2486, 0.2486, 0.2549], ["Al", "1c", 0.5, 0.5, 0]], "relaxed_in": "r²SCAN", "before_relaxation": {"source": "a calculated one from the Alexandria database", "space_group": "P4/mmm", "cell": {"a": 5.705, "c": 5.683}, "sites": [["Cr", "1a", 0, 0, 0], ["Fe", "1b", 0, 0, 0.5], ["Fe", "1d", 0.5, 0.5, 0.5], ["Fe", "2e", 0, 0.5, 0.5], ["Fe", "2f", 0, 0.5, 0], ["Fe", "8r", 0.2466, 0.2466, 0.2521], ["Al", "1c", 0.5, 0.5, 0]]}}, "values": {"formation_energy_eV_per_atom": -0.032, "energy_above_hull_meV_per_atom": 20, "cohesive_energy_eV_per_atom": 4.56, "band_gap_eV": 0.0, "states_at_fermi_level_per_eV_per_atom": 0.6, "unenhanced_sommerfeld_coefficient_mJ_per_K2_per_mol_of_atoms": 1.42, "density_g_per_cm3": 7.53, "volume_Å3_per_atom": 11.87, "magnetic_order": "ferrimagnetic", "kind_of_order_is_decided_in_this_method": true, "net_moment_μB_per_formula_unit": 33.05, "dimensions_of_bonding": 3, "is_polar": false, "nearest_neighbours_Å": {"Fe–Fe": 2.46, "Cr–Fe": 2.5, "Fe–Al": 2.51}, "neighbours": {"Cr": "14 Fe (8 at 2.50, 4 at 2.87 and 2 at 2.88 Å)", "Fe1": "12 Fe (8 at 2.46 and 4 at 2.87 Å) and 2 Cr at 2.88 Å", "Fe2": "12 Fe (8 at 2.48 and 4 at 2.87 Å) and 2 Al at 2.88 Å", "Fe3": "14 Fe (8 at 2.47, 4 at 2.87 and 2 at 2.88 Å)", "Fe4": "10 Fe (8 at 2.51 and 2 at 2.88 Å), 2 Cr at 2.87 Å and 2 Al at 2.87 Å", "Fe5": "12 Fe (6 at 2.46 to 2.51 and 6 at 2.82 to 2.93 Å), 1 Cr at 2.50 Å and 1 Al at 2.51 Å", "Al": "14 Fe (8 at 2.51, 4 at 2.87 and 2 at 2.88 Å)"}, "lowest_mixture_of_other_formulas": [{"formula": "Fe", "share_of_atoms": 0.562}, {"formula": "Fe5Al", "space_group": "C2/m", "share_of_atoms": 0.375, "formation_energy_eV_per_atom": -0.138, "structure_is_by_analogy": true}, {"formula": "Cr", "share_of_atoms": 0.062}], "energy_above_that_mixture_meV_per_atom": 20}, "notes_on_the_results": {"notes": ["The relaxed crystal is itself among the listed phases, one from Alexandria."]}, "run_times": {"relaxation_and_ground_state": ["The learned potential PET-OMat, first guess at the structure, which DFT may not use (16 atoms): 11 s on 4 vCPUs (Intel Xeon).", "r²SCAN single point, 2 runs (16 atoms, spin-polarised): 81 s (180 k-points, light settings) and 4.4 min (48 k-points) on 4 vCPUs (AMD EPYC).", "r²SCAN single point, 8 runs (16 atoms, 180 k-points, spin-polarised, light settings): 52 s to 4.7 min each on 16 vCPUs (AMD EPYC), summing to 18 min.", "r²SCAN relaxation, 3 runs (16 atoms, spin-polarised): from 17 s (200 k-points, 5 steps) to 38 s (200 k-points, 10 steps) on 16 vCPUs (AMD EPYC), summing to 89 s.", "r²SCAN single point, 32 runs (16 atoms, 180 k-points, light settings): from 11 s to 98 s (spin-polarised) on 4 vCPUs, summing to 23 min.", "r²SCAN single point, 49 runs (16 atoms, spin-polarised): from 9 s to 66 s (both of those: 180 k-points, light settings) on 16 vCPUs, summing to 18 min.", "r²SCAN single point, with its SCF unconverged, 3 runs (16 atoms, 180 k-points, spin-polarised, light settings): 3.6 to 4.5 min each on 4 vCPUs, summing to 13 min.", "r²SCAN single point with band energies (16 atoms, 1,024 k-points, bands at 115 k-points, spin-polarised): 41 s on 16 vCPUs (AMD EPYC).", "Together these used 13 vCPU-hours."]}}